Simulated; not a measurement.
{"formula": "Ag3SiS4", "space_group": "Pmn2_1", "property": "relaxed structure and formation energy", "method": {"name": "r²SCAN", "program": "dft", "known_error": "On compounds other than oxides and halides in our tests, it missed measured formation enthalpies by 0.06 eV per atom and volumes by 1.6% on average. Its competing phases and elements may have used any of our builds. Put on one zero, their energies agreed within 0.13 meV per atom in nine of ten, but about one magnetic run in fifty ended in another state."}, "notes": ["The hull is built from a list of measured and predicted phases of these elements, in the same method. Most of those were relaxed by a learned potential and then loosely by DFT, which in a few left the potential's cell as it was.", "In our tests the cohesive energies of 22 transition metals missed by 0.4 eV per atom on average, and a compound carries its elements' errors in proportion.", "The states at the Fermi level are averaged over about 0.1 eV.", "A label such as Ag1 counts that element's sites, in the structure's order.", "The formation energy is relative to fcc Ag, diamond Si and orthorhombic S₈."], "caution": "Some of these results are doubtful; see the notes after them.", "structure": {"cell": {"a": 7.649, "b": 6.711, "c": 6.722}, "sites": [["Ag", "2a", 0, 0.1237, 0], ["Ag", "4b", 0.2547, 0.3211, 0.4964], ["Si", "2a", 0, 0.8209, 0.5249], ["S", "2a", 0, 0.1216, 0.629], ["S", "2a", 0, 0.8122, 0.2098], ["S", "4b", 0.2321, 0.6776, 0.6266]], "relaxed_in": "r²SCAN", "before_relaxation": {"source": "a calculated one from the Alexandria database", "space_group": "Pmn2_1", "cell": {"a": 7.759, "b": 6.832, "c": 6.685}, "sites": [["Ag", "2a", 0, 0.1353, 0], ["Ag", "4b", 0.2483, 0.3221, 0.4941], ["Si", "2a", 0, 0.8198, 0.5133], ["S", "2a", 0, 0.1164, 0.6217], ["S", "2a", 0, 0.814, 0.1929], ["S", "4b", 0.2293, 0.6765, 0.6171]]}}, "values": {"formation_energy_eV_per_atom": -0.357, "energy_above_hull_meV_per_atom": 32, "cohesive_energy_eV_per_atom": 3.49, "band_gap_eV": 0.0, "states_at_fermi_level_per_eV_per_atom": 0.69, "unenhanced_sommerfeld_coefficient_mJ_per_K2_per_mol_of_atoms": 1.63, "density_g_per_cm3": 4.62, "volume_Å3_per_atom": 21.56, "magnetic_order": "none", "dimensions_of_bonding": 3, "is_polar": true, "nearest_neighbours_Å": {"Si–S": 2.12, "Ag–S": 2.49}, "neighbours": {"Ag1": "4 S (1 at 2.49, 1 at 2.52 and 2 at 2.59 Å) [AgS₄ tetrahedron, angles 104 to 124°]", "Ag2": "4 S (1 at 2.49, 2 at 2.53 and 1 at 2.55 Å) [AgS₄ tetrahedron, angles 101 to 123°]", "Si": "4 S (1 at 2.12, 2 at 2.13 and 1 at 2.14 Å) [SiS₄ tetrahedron]", "S1": "1 Si at 2.14 Å and 3 Ag (1 at 2.49 and 2 at 2.53 Å)", "S2": "1 Si at 2.12 Å and 3 Ag (1 at 2.52 and 2 at 2.53 Å)", "S3": "1 Si at 2.13 Å and 3 Ag (1 at 2.49, 1 at 2.55 and 1 at 2.59 Å)"}, "shortest_distances_of_other_pairs_Å": {"Ag–Ag": 3.53, "Ag–Si": 3.79}, "lowest_mixture_of_other_formulas": [{"formula": "Ag10Si3S11", "space_group": "P-1", "share_of_atoms": 0.9, "formation_energy_eV_per_atom": -0.4, "structure_is_from": "the Materials Project"}, {"formula": "S", "share_of_atoms": 0.062}, {"formula": "SiS2", "space_group": "Ibam", "share_of_atoms": 0.037, "formation_energy_eV_per_atom": -0.759, "structure_is_from": "the Materials Project"}], "energy_above_that_mixture_meV_per_atom": 32}, "notes_on_the_results": {"notes": ["DFT reaches this structure both by itself and after a learned potential has taken the relaxation's first steps. No distortion of lower symmetry was looked for, except any that an order of spins or orbitals brings, so the crystal may be unstable against one.", "Through its 4 S, each Ag shares corners with 8 Ag (Ag–S–Ag 89 to 110°) and 4 Si. Through its 4 S, Si shares corners with 12 Ag.", "Another structure of this formula, one from OQMD in space group I-42m, lies 2 meV per atom below the crystal, which counts as a tie, and has nearly the same volume.", "No lower state came from starting with parallel or opposed spins."]}, "run_times": {"relaxation_and_ground_state": ["The learned potential PET-MAD, first guess at the structure, which DFT may not use (16 atoms): 28 s on 4 vCPUs (AMD EPYC).", "r²SCAN single point, 3 runs (16 atoms): from 22 s (96 k-points, light settings) to 35 s (36 k-points, spin-polarised) on 4 vCPUs (AMD EPYC), summing to 86 s.", "r²SCAN single point, 9 runs: from 12 s (16 atoms, 96 k-points, spin-polarised, light settings) to 21 s (32 atoms, 48 k-points, spin-polarised, light settings) on 16 vCPUs (AMD EPYC), summing to 2.5 min.", "r²SCAN relaxation, 2 runs (16 atoms): 9 s (48 k-points, 4 steps) and 24 s (120 k-points, 8 steps) on 16 vCPUs (AMD EPYC).", "r²SCAN single point with band energies (16 atoms, 150 k-points, bands at 142 k-points): 30 s on 16 vCPUs (AMD EPYC).", "Together these used 65 vCPU-minutes."]}}